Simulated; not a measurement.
{"formula": "ZnSnO3", "space_group": "R-3c", "property": "infrared spectrum", "method": {"name": "r²SCAN, from the harmonic vibrations at Γ and the Born charges", "program": "dft", "known_error": "In our tests of r²SCAN on 200 measured infrared and Raman lines of 41 crystals, half of the frequencies were within 1.6% and nine in ten within 7%, soft ones worst, but no intensity was compared with a measurement."}, "notes": ["By symmetry, the optical modes are A1g + 4Eg, seen in Raman spectra alone; 3A2u + 5Eu, seen in infrared spectra alone; and 2A1u + 3A2g, seen in neither.", "Only a few kinds of bond are examined in naming a mode's motion, so it may also stretch others.", "The lines are at their harmonic, transverse frequencies, and a negative one is imaginary. Stability away from Γ wasn't calculated. Intensities are areas, averaged over directions and for a mole of the formula as it's written. A relative one has the largest as 100, and is null where symmetry forbids the line. Brackets give the direction of the field that is absorbed. Only the main shares of the kinetic energy are given.", "The values leave out spin–orbit coupling.", "The remaining notes are on the crystal's structure and ground state.", "The gap of an oxide of Zn, Cd, In or tetravalent Sn in r²SCAN is often half the real one."], "caution": "Some of these results are doubtful; see the notes after them.", "values": {"infrared_active_lines": 8, "strongest_line_cm-1": null, "as_calculated_for_the_unstable_structure": {"strongest_line_cm-1": 494, "its_intensity_km_per_mol": 1874, "total_intensity_km_per_mol": 3372, "highest_polar_longitudinal_frequency_cm-1": 710, "lines": [{"frequency_cm-1": -78, "symmetry": "A2u (∥ c)", "relative_intensity": 14, "raman_active": false, "kinetic_energy": "Zn 60%, O 35%"}, {"frequency_cm-1": -8, "symmetry": "A2g", "relative_intensity": null, "raman_active": false, "kinetic_energy": "Zn 97%"}, {"frequency_cm-1": 134, "symmetry": "Eu (⊥ c)", "relative_intensity": 11, "raman_active": false, "kinetic_energy": "O 82%, Zn 17%"}, {"frequency_cm-1": 162, "symmetry": "Eg", "relative_intensity": null, "raman_active": true, "kinetic_energy": "Zn 55%, O 45%"}, {"frequency_cm-1": 201, "symmetry": "Eu (⊥ c)", "relative_intensity": 4, "raman_active": false, "kinetic_energy": "Sn 64%, Zn 21%, O 16%"}, {"frequency_cm-1": 209, "symmetry": "A2u (∥ c)", "relative_intensity": 15, "raman_active": false, "kinetic_energy": "O 51%, Sn 37%"}, {"frequency_cm-1": 258, "symmetry": "A1u", "relative_intensity": null, "raman_active": false, "kinetic_energy": "Sn 99%"}, {"frequency_cm-1": 269, "symmetry": "Eg", "relative_intensity": null, "raman_active": true, "kinetic_energy": "O 63%, Zn 37%"}, {"frequency_cm-1": 274, "symmetry": "Eu (⊥ c)", "relative_intensity": 1, "raman_active": false, "kinetic_energy": "Sn 74%, Zn 22%"}, {"frequency_cm-1": 363, "symmetry": "A2g", "relative_intensity": null, "raman_active": false, "kinetic_energy": "O 97%"}, {"frequency_cm-1": 494, "symmetry": "Eu (⊥ c)", "relative_intensity": 100, "raman_active": false, "kinetic_energy": "O 83%", "motion": "stretches Zn–O"}, {"frequency_cm-1": 511, "symmetry": "Eg", "relative_intensity": null, "raman_active": true, "kinetic_energy": "O 100%"}, {"frequency_cm-1": 533, "symmetry": "A1g", "relative_intensity": null, "raman_active": true, "kinetic_energy": "O 100%", "motion": "stretches Zn–O"}, {"frequency_cm-1": 567, "symmetry": "Eg", "relative_intensity": null, "raman_active": true, "kinetic_energy": "O 93%", "motion": "stretches Zn–O"}, {"frequency_cm-1": 576, "symmetry": "A1u", "relative_intensity": null, "raman_active": false, "kinetic_energy": "O 99%", "motion": "stretches Zn–O"}, {"frequency_cm-1": 592, "symmetry": "A2u (∥ c)", "relative_intensity": 26, "raman_active": false, "kinetic_energy": "O 93%"}, {"frequency_cm-1": 657, "symmetry": "Eu (⊥ c)", "relative_intensity": 8, "raman_active": false, "kinetic_energy": "O 96%"}, {"frequency_cm-1": 703, "symmetry": "A2g", "relative_intensity": null, "raman_active": false, "kinetic_energy": "O 100%"}]}}, "structure": {"cell": {"a": 5.306, "c": 14.04}, "sites": [["Zn", "6a", 0, 0, 0.25], ["Sn", "6b", 0, 0, 0], ["O", "18e", 0.3611, 0, 0.25]], "relaxed_in": "r²SCAN", "starting_structure": "a calculated one from the Open Quantum Materials Database"}, "ground_state": {"method": "r²SCAN", "program": "dft", "energy_above_hull_meV_per_atom": 50, "magnetic_order": "none"}, "notes_on_the_results": {"notes": ["No line or strength counts as a value, since the structure is unstable.", "The Born charges, as means over directions and each element's atoms, are 2.22 for Zn, 4.28 for Sn and −2.16 for O. A line's dipole needn't follow from the mean Born charges, since their principal values run from −2.79 to −1.62 for O.", "An imaginary frequency means that in r²SCAN the crystal would distort along that vibration. Moving the atoms along the vibration at 78i cm⁻¹ would lower the space group to R3c.", "The remaining notes are on the crystal's structure and ground state.", "Another structure of this formula, one from the Materials Project in space group R3c, lies 18 meV per atom below the crystal."]}, "run_times": {"this_property": ["r²SCAN DFPT Γ-point phonons, permittivity and Born charges with their ground state (10 atoms, 5×5×5 k-mesh, further k-points of its own for the field's response): 22 s on 16 vCPUs (AMD EPYC)."]}}